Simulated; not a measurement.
{"formula": "SnS2", "space_group": "R-3m", "property": "quasiparticle band gap", "method": {"name": "G₀W₀ from r²SCAN, without phonons or spin–orbit coupling, but for the values that name the coupling", "program": "dft", "known_error": "In our tests on 16 semiconductors with heavy atoms, none an oxide, G₀W₀ from r²SCAN missed the measured band gap by 0.2 eV on average without spin–orbit coupling, and by 0.13 with it."}, "notes": ["For the gap with spin–orbit coupling, each band edge is moved as the coupling moves it in r²SCAN.", "The DFT code gives the quasiparticle levels, and our own scripts extrapolate them in plane waves and k-points and interpolate them onto a denser mesh of k-points.", "Coordinates of k are in the reciprocal axes of the conventional cell."], "structure": {"cell": {"a": 3.661, "c": 53.699}, "sites": [["Sn", "3a", 0, 0, 0], ["Sn", "6c", 0, 0, 0.4445], ["S", "6c", 0, 0, 0.1385], ["S", "6c", 0, 0, 0.2494], ["S", "6c", 0, 0, 0.3606]], "relaxed_in": "r²SCAN+rVV10", "starting_structure": "a calculated one from the Materials Cloud three-dimensional crystals database, as copied in the data set Massive Atomic Diversity"}, "values": {"band_gap_eV": 2.48, "gap_type": "indirect", "valence_top_at": "near k = (0.09, 0.09, 0)", "conduction_bottom_at": "zone-boundary point k = (0, 0.5, 1)", "least_direct_gap_eV": 2.73, "least_direct_gap_at": "zone-boundary point k = (0, 0.5, 1)", "numerical_error_eV": 0.06, "quasiparticle_weight_at_valence_top": 0.75, "quasiparticle_weight_at_conduction_bottom": 0.79, "gap_between_the_same_states_in_r²SCAN_eV": 1.71, "gap_between_the_same_states_with_bare_exchange_eV": 7.8, "band_gap_with_spin_orbit_eV": 2.48, "least_direct_gap_with_spin_orbit_eV": 2.73}, "measured": ["Measured on SnS2 (2H polytype, hexagonal layered, P-3m1): band gap 2.25 eV (single crystal, 300 K, FTIR optical absorption).", "Measured on SnS2 (CdI2 type, P-3m1): band gap 2.22 eV (single crystal, 300 K, indirect, allowed transitions, optical absorption).", "Measured on SnS2 (P-3m1): band gap 2.29 eV (300 K, piezoreflectance).", "Measured on SnS2 (P-3m1): smallest direct gap 2.88 eV (optical measurement).", "Measured on SnS2 (CdI2 type, P-3m1): smallest direct gap 2.88 eV (single crystal, forbidden direct transitions, optical absorption)."], "ground_state": {"method": "r²SCAN+rVV10", "program": "dft", "energy_above_hull_meV_per_atom": 0, "band_gap_eV": 1.68, "band_gap_with_spin_orbit_eV": 1.68, "magnetic_order": "none"}, "notes_on_the_results": {"notes": ["G₀W₀ starts from r²SCAN without rVV10, whose gap on this structure is 1.71 eV.", "On 128 k-points, with the screening and the empty bands cut off at 100 eV, G₀W₀'s gap is an unconverged 2.41 eV. Extrapolating the mesh, from 25 and 128 points, changes that by +0.01 eV. Extrapolating the basis, by runs with harder PAW files and cutoffs of up to 260 eV on a coarser mesh, and by a remainder that is fitted to higher cutoffs in small cells, changes it by +0.06 eV. An edge lies between the mesh's points, where the correction is interpolated. The numerical error is about ±0.06 eV, mostly from the basis.", "Spin–orbit coupling changes r²SCAN's gap by under 0.02 eV."]}, "run_times": {"this_property": ["G₀W₀@r²SCAN quasiparticle energies with their ground state, 3 runs (9 atoms): from 14 s (16 k-points, 511 bands, 100 eV screening cutoff) to 21 s (16 k-points, 559 bands, 105 eV screening cutoff) on 4 vCPUs (AMD EPYC), summing to 54 s.", "G₀W₀@r²SCAN quasiparticle energies with their ground state, 3 runs (9 atoms): from 18 s (16 k-points, 1,051 bands, 165 eV screening cutoff) to 1.7 min (128 k-points, 511 bands, 100 eV screening cutoff) on 16 vCPUs, summing to 3.0 min.", "r²SCAN+rVV10 single point with band energies, 3 runs (9 atoms, 49 k-points): from 5 s (bands at 6 k-points) to 5 s (bands at 2 k-points) on 4 vCPUs (AMD EPYC), summing to 15 s.", "r²SCAN single point, 2 runs (9 atoms): 4 s (49 k-points) and 8 s (200 k-points) on 4 vCPUs (AMD EPYC).", "r²SCAN single point with band energies, 3 runs (9 atoms, 49 k-points): from 4 s (bands at 2 k-points) to 8 s (bands at 39 k-points) on 4 vCPUs (AMD EPYC), summing to 18 s.", "r²SCAN+SOC single point with band energies (9 atoms, 49 k-points, with a search for the band edges over many further k-points): 11 s on 16 vCPUs (AMD EPYC).", "Together these used 57 vCPU-minutes."]}}